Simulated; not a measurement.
{"formula": "Ti4RhIr", "space_group": "P4/mmm", "property": "plasma frequency and Fermi velocity", "method": {"name": "r²SCAN", "program": "The DFT code and BoltzTraP2 26.3.1", "known_error": "In our tests on 28 metals, its plasma frequencies missed the measured ones by 13% in the median and were mostly too high, most of all in the magnets Fe and FeSn, at 1.7 and 2.6 times the measured."}, "notes": ["BoltzTraP2 interpolated the bands from 216 irreducible k-points. The sums over the Fermi surface are at 300 K, without spin–orbit coupling. The plasma frequency is Drude's, unscreened. All electrons are taken to have one mean free path λ, which isn't calculated. Correlations that make electrons heavier are left out."], "values": {"plasma_frequency_eV": 3.79, "rms_fermi_velocity_1e5_m_per_s": 4.72, "resistivity_times_mean_free_path_1e-16_ohm_m2": 16.2, "lowest_plasma_frequency_eV": 3.08, "highest_plasma_frequency_eV": 4.09, "resistivity_times_mean_free_path_along_best_axis_1e-16_ohm_m2": 13.9, "resistivity_times_mean_free_path_along_worst_axis_1e-16_ohm_m2": 24.4}, "structure": {"cell": {"a": 3.054, "c": 9.792}, "sites": [["Ti", "2g", 0, 0, 0.3378], ["Ti", "2h", 0.5, 0.5, 0.1615], ["Rh", "1a", 0, 0, 0], ["Ir", "1d", 0.5, 0.5, 0.5]], "relaxed_in": "r²SCAN", "starting_structure": "a calculated one from the Open Quantum Materials Database"}, "ground_state": {"method": "r²SCAN", "program": "dft", "energy_above_hull_meV_per_atom": 0, "magnetic_order": "none"}, "notes_on_the_results": {"notes": ["The plasma frequency is 4.09 eV in the ab plane and 3.08 along c, with a root mean square of 3.79. On their own k-mesh, these sums have 0.37 states per eV and atom at the Fermi level.", "The resistivity times λ is 13.9 × 10⁻¹⁶ Ω m² in the ab plane and 24.4 along c, with a harmonic mean of 16.2."]}, "run_times": {"this_property": ["r²SCAN single point with band energies, 3 runs (6 atoms, 486 k-points): from 14 s (bands at 90 k-points) to 30 s (bands at 320 k-points) on 4 vCPUs (AMD EPYC), summing to 66 s.", "BoltzTraP2, band interpolation and Boltzmann transport, 2 runs (6 atoms, 6 bands): 3 s (216 irreducible k-points) and 5 s (90 irreducible k-points) on 4 vCPUs (AMD EPYC).", "Together these used 4.9 vCPU-minutes."]}}